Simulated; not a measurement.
{"what": "The passage of one Fe atom through monolayer 1T-SnS₂ with two S vacancies, one in each face and as close as they can be.", "series": ["Metals through monolayer 1T-SnS₂ with two S vacancies, one in each face and as close as they can be (the metal changes)", "Fe through openings in monolayer 1T-SnS₂ (the opening changes)", "Fe through sheets with two chalcogen vacancies, one in each face and as close as they can be (the sheet changes)"], "method": "Plane-wave PAW DFT in our DFT code, with a smooth cutoff about 510 eV, Gaussian smearing of 0.01 eV, a dipole correction and a search for lower electronic states at each minimum and top. Structures, and every value that names no other method, are from r²SCAN+rVV10 on Γ alone, at its own lattice constant. The values of HSE06+rVV10, rev-vdW-DF2, RPBE are single points at those structures, and not their own minima or saddles. HSE06's rVV10 has our DFT code's own fitted damping. RPBE has no dispersion. Each value under energies includes the change that r²SCAN+rVV10 gave on a Γ-centred 3×3 k-mesh. The periodic cell is neutral, with one guest, and the sheet free-standing, with no substrate, metal film or field. Energies are static, with no zero-point or thermal terms, and with collinear spin and no spin–orbit coupling.", "search": "The learned potential PET-MAD-S 1.6 proposed the structures: it dropped the atom on up to ten spots of each face (or of one, where they're alike) and put it at 16 random places in the sheet, all within 3.4 Å of the defect's middle, and relaxed 15 ways through, of which 3 had their minima relaxed in DFT. The minima and tops given here were then relaxed in r²SCAN+rVV10, with every atom free and the cell fixed, the tops by a climbing elastic band. The atom was also dropped into the widest channel in r²SCAN+rVV10 itself. The path is the lowest over all those hops, which may be joined through copies by symmetry. Hops that looked far lower than the highest weren't climbed. No path was tried on which the atom stays behind in place of one of the sheet's, so a lower route may exist. The landings and the path were chosen on the coarser k-mesh. In choosing the deepest minimum, two more within 0.15 eV of the lowest were also compared on the finer one.", "lab_check": "The barriers are unchecked, as we found no measured one for a metal's passage through a known opening. Against related measurements, mostly on supported sheets or bulk crystals, r²SCAN+rVV10 missed two of our marks. Taking a top under the free atom's energy plus 0.3 eV as passable, it gave 4 of 5 reported outcomes (3 of them inferred with DFT's help), but not the only one that was blocked, Au at bilayer silica. For K on graphene it gave a binding 46% (0.46 eV) stronger, and a height just over 7% lower, than those on graphite, against marks of 25% and 7%. It met our marks on 6 bond lengths in graphene's holes (1.2% off on average; 4 are EXAFS fits of N-doped carbon powders) and on adatoms' sites and magnetism (5 of 6 right, but not Co's site).", "known_errors": "The search can miss a lower path or minimum. A second one, with other random starts and twice the effort, moved 5 of 58 random cases' barriers by over 0.1 eV: one down by 0.4 eV (53%), and four up by 8 to 14%. Another learned potential led DFT to a barrier over 0.1 eV lower in 2 of 27 (by 4 to 5%), and to such a deeper minimum in 1 of 28 (by 7% of its binding). Cells about twice as large moved 10 barriers by 0.05 eV on average (1.5% of their mean, but 45% of the smallest), and their binding energies by up to 7%, though the cases that depend most on the k-mesh weren't among them. In 4 cases VASP, on the same structures, differed by up to 0.02 eV in the barrier (at most 8%) and up to 0.13 eV in the binding energy (29% of that one).", "definitions": "A minimum counts if the guest has pulled none of the sheet's atoms from its place and lies within 4.2 Å of the defect's axis, or else only where no other was found. A landing is the lowest such one that an atom dropped from that side relaxed into, which can lie within the sheet, or at which the proposed paths stopped at over 2.0 Å from the middle on that side, if the way from there has the same top. A barrier is the path's top over that landing, so it leaves out the energy to get away again afterwards. The binding energy is the free atom's and the empty sheet's, less that of the deepest minimum that counts, which needn't lie on the path. A height is over the sheet's middle plane, as that lies about the atom. The solid metal is bcc Fe. An atom is out of its place if it has lost over half of its bonds or, except at a landing, if the guest has taken its site. Such exchanges weren't searched for, and can lie much deeper.", "empty_sheet": {"cell": "Sn16S30", "unstrained_lattice_constant_A": 3.655, "faces_are_alike": true, "widest_straight_channel_radius_to_the_nuclei_A": 2.09, "cell_moment_muB": {"r²SCAN+rVV10": 0.0, "HSE06+rVV10": 0.0, "rev-vdW-DF2": 0.0, "RPBE": 0.0}, "highest_filled_and_lowest_empty_level_from_the_upper_vacuum_eV": {"r²SCAN+rVV10": [-6.17, -5.03], "HSE06+rVV10": [-6.42, -4.85]}, "about": "This is the lowest form that was found from starts near the plain cut. One whose atoms have hopped to other sites could be lower.", "largest_move_as_the_opening_relaxed_A": 0.64}, "free_atom_moment_muB": {"r²SCAN+rVV10": 4.0, "HSE06+rVV10": 4.0, "rev-vdW-DF2": 4.0, "RPBE": 4.0}, "outcome": "In r²SCAN+rVV10 the cell's moment is 2 μB at the upper landing and 4 at the top, so the barrier assumes that the spin changes freely on the way.", "energies": {"barrier_from_above_eV": {"r²SCAN+rVV10": 1.53, "HSE06+rVV10": 1.05, "rev-vdW-DF2": 1.71, "RPBE": 1.52}, "binding_energy_eV": {"r²SCAN+rVV10": 4.28, "HSE06+rVV10": 3.21, "rev-vdW-DF2": 4.48, "RPBE": 3.67}, "top_over_the_free_atom_eV": {"r²SCAN+rVV10": -2.7, "HSE06+rVV10": -2.18, "rev-vdW-DF2": -2.7, "RPBE": -2.07}, "top_over_the_deepest_minimum_eV": {"r²SCAN+rVV10": 1.58, "HSE06+rVV10": 1.04, "rev-vdW-DF2": 1.78, "RPBE": 1.6}, "deepest_minimum_over_the_solid_metal_eV": {"r²SCAN+rVV10": 0.61}, "top_over_the_solid_metal_eV": {"r²SCAN+rVV10": 2.19}, "deepest_minimum_over_an_adatom_on_the_perfect_sheet_eV": {"r²SCAN+rVV10": -0.62, "HSE06+rVV10": -0.23, "rev-vdW-DF2": -0.6, "RPBE": -0.53}, "top_over_an_adatom_on_the_perfect_sheet_eV": {"r²SCAN+rVV10": 0.96, "HSE06+rVV10": 0.81, "rev-vdW-DF2": 1.18, "RPBE": 1.08}}, "agreement": {"barrier_from_above": "The 4 functionals span 0.66 eV (43% of r²SCAN+rVV10's value), and agree on the sign.", "binding_energy": "The 4 functionals span 1.27 eV (30% of r²SCAN+rVV10's value), and agree on the sign.", "top_over_the_free_atom": "The 4 functionals span 0.63 eV (23% of r²SCAN+rVV10's value), and agree on the sign."}, "rates": {"about": "log₁₀ of the passages a second of an atom at the upper landing, by Arrhenius's law with an assumed, and not calculated, attempt frequency of 10¹³ per second. It leaves out getting away on the far side, and the atom's leaving by easier ways.", "at_100_C": {"r²SCAN+rVV10": -7.7, "HSE06+rVV10": -1.2, "rev-vdW-DF2": -10.1, "RPBE": -7.5, "spread_in_decades": 8.9}, "at_400_C": {"r²SCAN+rVV10": 1.5, "HSE06+rVV10": 5.1, "rev-vdW-DF2": 0.2, "RPBE": 1.6, "spread_in_decades": 4.9}}, "landing_from_above": {"height_A": 0.91, "nearest_neighbours_A": {"S": [2.19, 2.19], "Sn": [2.46, 2.57, 2.57]}, "guest_hirshfeld_moment_muB": 2.13, "guest_bader_charge_e": 0.47, "sheet_bonds_made": ["S–Sn from 2.97 to 2.45 Å"], "largest_move_of_a_sheet_atom_A": 0.91, "cell_moment_muB": {"r²SCAN+rVV10": 2.0, "HSE06+rVV10": 2.0, "rev-vdW-DF2": 2.0, "RPBE": 2.0}, "highest_filled_and_lowest_empty_level_from_the_upper_vacuum_eV": {"r²SCAN+rVV10": [-6.05, -5.16], "HSE06+rVV10": [-6.29, -5.06]}}, "deepest_minimum": {"height_A": 0.95, "nearest_neighbours_A": {"S": [2.23, 2.24], "Sn": [2.46, 2.48, 2.48]}, "guest_hirshfeld_moment_muB": 1.92, "guest_bader_charge_e": 0.41, "sheet_bonds_opened": ["S–Sn from 2.44 to 3.24 Å", "S–Sn from 2.51 to 3.24 Å"], "largest_move_of_a_sheet_atom_A": 1.19, "cell_moment_muB": {"r²SCAN+rVV10": 2.0, "HSE06+rVV10": 2.0, "rev-vdW-DF2": 2.0, "RPBE": 2.0}, "highest_filled_and_lowest_empty_level_from_the_upper_vacuum_eV": {"r²SCAN+rVV10": [-5.63, -5.15], "HSE06+rVV10": [-6.09, -4.98]}}, "top_of_the_path": {"height_A": 0.11, "nearest_neighbours_A": {"S": [2.14], "Sn": [2.45, 2.52]}, "guest_hirshfeld_moment_muB": 3.13, "guest_bader_charge_e": 0.55, "sheet_bonds_opened": ["S–Sn from 2.74 to 3.54 Å", "S–Sn from 2.51 to 3.26 Å", "S–Sn from 2.54 to 3.32 Å"], "sheet_bonds_made": ["S–Sn from 2.97 to 2.49 Å"], "largest_move_of_a_sheet_atom_A": 1.73, "cell_moment_muB": {"r²SCAN+rVV10": 4.0, "HSE06+rVV10": 4.0, "rev-vdW-DF2": 4.0, "RPBE": 4.0}, "highest_filled_and_lowest_empty_level_from_the_upper_vacuum_eV": {"r²SCAN+rVV10": [-5.66, -5.03], "HSE06+rVV10": [-5.95, -4.86]}, "energy_of_bending_the_sheet_alone_eV": 2.7}, "lower_minimum_with_an_atom_of_the_sheet_out_of_its_place": {"under_the_deepest_that_counts_eV": 0.44, "height_A": 0.18, "from_the_axis_A": 1.96, "nearest_neighbours_A": {"S": [2.3, 2.3, 2.3, 2.33], "Sn": [2.83]}, "sheet_bonds_opened": ["S–Sn from 2.58 to 4.68 Å", "S–Sn from 2.74 to 4.59 Å", "S–Sn from 2.54 to 6.22 Å", "S–Sn from 2.51 to 4.20 Å"], "sheet_bonds_made": ["S–Sn from 4.89 to 2.59 Å", "S–Sn from 6.53 to 2.60 Å"]}, "path": {"about": "From above to below, in r²SCAN+rVV10, without the finer mesh. Energies count from the landing from above, and the images' include the smearing's entropy.", "steps": [{"minimum_eV": 0.0, "height_A": 0.91, "nearest_neighbours_A": {"S": [2.19, 2.19], "Sn": [2.46, 2.57, 2.57]}}, {"hop": "climbed", "top_eV": 0.09, "images_height_A": [0.91, 0.95, 0.99, 0.98, 0.95], "images_eV": [0.0, 0.05, 0.03, 0.09, 0.02], "images_cell_moment_muB": [2.0, 2.0, 2.0, 2.0, 2.0]}, {"minimum_eV": 0.02, "height_A": 0.95, "nearest_neighbours_A": {"S": [2.23, 2.24], "Sn": [2.46, 2.48, 2.48]}}, {"hop": "climbed", "top_eV": 1.57, "images_height_A": [0.95, 1.0, 1.08, 0.84, 0.11, -0.31, -0.4, -0.57, -0.97], "images_eV": [0.02, 0.27, 0.89, 1.18, 1.57, 1.45, 1.14, 1.15, 0.98], "images_cell_moment_muB": [2.0, 2.0, 4.0, 4.0, 4.0, 4.0, 4.0, 2.0, 2.0]}, {"minimum_eV": 0.98, "height_A": -0.97, "nearest_neighbours_A": {"S": [2.16, 2.32], "Sn": [2.46, 2.54, 2.59]}}, {"hop": "a copy of another by symmetry", "top_eV": 1.13, "images_height_A": [-0.97, -1.09, -0.81, -0.62, -0.5, -1.0, -1.87, -1.9, -1.95], "images_eV": [0.98, 1.13, 0.97, 0.67, 0.27, 0.73, 1.1, 0.83, 0.62], "images_cell_moment_muB": [2.0, 2.0, 2.0, 4.0, 4.0, 4.0, 4.0, 4.0, 4.0], "its_dips_relaxed": [{"minimum_eV": 0.16, "height_A": -0.38, "nearest_neighbours_A": {"S": [2.33, 2.35, 2.43], "Sn": [2.78]}}]}, {"minimum_eV": 0.62, "height_A": -1.95, "nearest_neighbours_A": {"S": [2.19, 2.21, 2.26], "Sn": [2.75]}}, {"hop": "climbed", "top_eV": 1.05, "images_height_A": [-1.95, -1.34, -1.9, -1.39, -0.61, -0.31, -0.16, -0.38], "images_eV": [0.62, 0.72, 1.05, 1.02, 0.56, 0.11, 0.39, 0.16], "images_cell_moment_muB": [4.0, 4.0, 4.0, 4.0, 4.0, 4.0, 2.0, 4.0], "its_dips_relaxed": [{"minimum_eV": 0.1, "height_A": -0.31, "nearest_neighbours_A": {"S": [2.27, 2.33, 2.36, 2.54], "Sn": [2.88]}}]}, {"minimum_eV": 0.16, "height_A": -0.38, "nearest_neighbours_A": {"S": [2.33, 2.35, 2.43], "Sn": [2.78]}}, {"hop": "climbed", "top_eV": 1.07, "images_height_A": [-0.38, -0.68, -2.04, -1.71, -1.19, -1.19, -1.0, -0.95], "images_eV": [0.16, 0.53, 0.81, 1.07, 1.0, 0.55, 0.16, 0.02], "images_cell_moment_muB": [4.0, 2.0, 4.0, 4.0, 4.0, 4.0, 2.0, 2.0]}, {"minimum_eV": 0.02, "height_A": -0.95, "nearest_neighbours_A": {"S": [2.23, 2.24], "Sn": [2.46, 2.48, 2.48]}}, {"hop": "a copy of another by symmetry", "top_eV": 0.09, "images_height_A": [-0.95, -0.98, -0.99, -0.95, -0.91], "images_eV": [0.02, 0.09, 0.03, 0.05, 0.0], "images_cell_moment_muB": [2.0, 2.0, 2.0, 2.0, 2.0]}, {"minimum_eV": 0.0, "height_A": -0.91, "nearest_neighbours_A": {"S": [2.19, 2.19], "Sn": [2.46, 2.57, 2.57]}}], "crosses_this_far_from_the_axis_A": 1.8, "higher_paths_tops_eV": [1.99]}, "structures": {"about": "Cartesian positions in Å, from r²SCAN+rVV10, of the guest and of 24 of the sheet's atoms about its way.", "cell": [[14.62, 0.0, 0.0], [-7.31, 12.662, 0.0], [0.0, 0.0, 17.0]], "empty": ["Sn -0.93 1.43 -0.62", "S -0.83 3.43 1.08", "S -2.94 2.68 -1.66", "Sn 2.73 -4.71 0.12", "Sn 0.93 -1.43 0.62", "S 2.94 -2.68 1.66", "S 0.83 -3.43 -1.08", "Sn 2.96 1.70 -0.58", "S 4.48 0.63 1.28", "S 2.75 -0.53 -1.54", "Sn 0.91 4.70 -0.26", "S 2.71 3.53 1.17", "S 1.10 2.77 -1.89", "Sn 4.54 -1.55 -0.04", "S -2.81 -5.91 1.54", "S -4.83 -2.78 1.72", "Sn -4.54 1.55 0.04", "S -2.75 0.53 1.54", "S -4.48 -0.63 -1.28", "Sn -0.91 -4.70 0.26", "S 0.95 -5.84 1.61", "Sn -2.96 -1.70 0.58", "S -1.10 -2.77 1.89", "S -2.71 -3.53 -1.17"], "landing_from_above": ["Fe -1.04 -0.60 0.87", "Sn -0.79 1.69 -0.26", "S -0.87 3.60 1.39", "S -2.77 2.61 -1.49", "Sn 2.76 -4.74 0.00", "Sn 1.07 -1.53 -0.26", "S 2.69 -2.55 1.39", "S 0.87 -3.71 -1.49", "Sn 2.67 1.54 0.26", "S 4.74 0.42 1.57", "S 2.86 -0.57 -1.64", "Sn 0.95 4.74 -0.05", "S 2.73 3.90 1.57", "S 0.93 2.76 -1.64", "Sn 4.58 -1.55 -0.05", "S -2.75 -5.75 1.48", "S -4.64 -2.68 1.42", "Sn -4.54 1.58 0.06", "S -2.79 0.45 1.67", "S -4.61 -0.50 -1.53", "Sn -0.90 -4.72 0.07", "S 0.95 -5.76 1.50", "Sn -2.99 -1.73 -0.13", "S -1.00 -2.64 1.67", "S -2.74 -3.74 -1.53"], "deepest_minimum": ["Fe -1.19 -0.69 0.99", "Sn -0.87 1.61 0.10", "S -0.84 3.71 1.52", "S -2.68 2.57 -1.34", "Sn 2.73 -4.75 0.08", "Sn 0.96 -1.56 0.10", "S 2.79 -2.58 1.52", "S 0.89 -3.61 -1.34", "Sn 2.95 1.70 -0.37", "S 4.47 0.59 1.35", "S 2.70 -0.50 -1.52", "Sn 0.92 4.75 -0.02", "S 2.75 3.58 1.35", "S 0.92 2.59 -1.52", "Sn 4.57 -1.58 -0.02", "S -2.83 -5.83 1.49", "S -4.48 -2.59 1.20", "Sn -4.52 1.52 0.17", "S -2.87 0.54 1.81", "S -4.76 -0.41 -1.62", "Sn -0.95 -4.67 0.17", "S 0.93 -5.79 1.57", "Sn -2.83 -1.63 -0.59", "S -0.97 -2.75 1.81", "S -2.73 -3.92 -1.62"], "top_of_the_path": ["Fe -0.96 -1.48 0.30", "Sn -1.08 1.40 0.74", "S -0.88 3.79 1.68", "S -2.69 2.37 -1.00", "Sn 2.83 -4.82 -0.33", "Sn 1.14 -1.68 -1.07", "S 2.65 -2.53 0.84", "S 1.02 -4.02 -1.92", "Sn 2.92 1.69 -0.60", "S 4.31 0.50 1.07", "S 3.03 -0.46 -2.13", "Sn 0.95 4.67 0.01", "S 2.83 3.56 1.26", "S 0.78 2.45 -1.37", "Sn 4.62 -1.64 -0.42", "S -2.68 -5.81 1.49", "S -4.98 -2.78 1.91", "Sn -4.73 1.68 0.42", "S -3.31 0.95 2.37", "S -4.52 -0.49 -0.89", "Sn -0.85 -4.68 0.01", "S 1.03 -5.76 1.28", "Sn -3.23 -1.26 1.21", "S -0.49 -2.92 1.82", "S -2.62 -3.47 -1.20"]}, "run_times": ["relaxation with r²SCAN+rVV10 in our DFT code (3 atoms): 7 s on 8 vCPUs (AMD EPYC).", "starting structures, relaxed by the learned potential PET-MAD-S 1.6 (46 atoms): 40 s on 4 vCPUs (AMD EPYC).", "r²SCAN+rVV10 relaxations in our DFT code, with searches for lower electronic states, 33 runs (46 to 47 atoms): 23 to 992 s each on 16 vCPUs (AMD EPYC, AMD EPYC 9755, Intel Xeon).", "a search for resting places and paths, by the learned potential PET-MAD-S 1.6 (47 atoms): 782 s on 8 vCPUs (AMD EPYC).", "r²SCAN+rVV10 climbing elastic band in our DFT code, with a search for lower electronic states at its top, 13 runs (47 atoms): 502 to 6,426 s each on 16 vCPUs (AMD EPYC, Intel Xeon).", "single points in our DFT code, with searches for lower electronic states, by r²SCAN+rVV10, rev-vdW-DF2, RPBE, 6 runs (1 to 47 atoms): 275 to 620 s each on 16 vCPUs (AMD EPYC, AMD EPYC 9755, Intel Xeon).", "HSE06+rVV10 single point in our DFT code, started from r²SCAN+rVV10's, with searches for lower electronic states, 3 runs (47 atoms): 29 to 33 s each on one H100.", "single points in our DFT code, with searches for lower electronic states, by r²SCAN+rVV10 (46 atoms): 167 s on 16 vCPUs (AMD EPYC).", "HSE06+rVV10 single point in our DFT code, started from r²SCAN+rVV10's, with searches for lower electronic states (1 atoms): 28 s on one H200.", "HSE06+rVV10 single point in our DFT code, started from r²SCAN+rVV10's, with searches for lower electronic states (46 atoms): 409 s on 16 vCPUs (AMD EPYC).", "r²SCAN+rVV10 relaxation of the solid metal in our DFT code (1 atoms): 9 s on 8 vCPUs (AMD EPYC)."]}